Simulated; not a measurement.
{"molecule": "TiCl3(OiPr)", "what": "The cross section and rate for the ionisation of trichloro(isopropoxo)titanium by electrons, with its polarisability, in the gas", "formula": "C3H7Cl3OTi", "ligands": {"OiPr": "isopropoxo"}, "about": "Each species is calculated as one molecule in vacuum, in its lowest form found. Molecules are chosen to fill series, and some have never been made.", "series": ["The ions of MCl3(OiPr), in the gas", "The ions of TiCl3X, in the gas", "The ions of TiClₙ(OiPr), in the gas", "The ions of TiCl₄₋ₙ(OiPr)ₙ, in the gas"], "method": {"structure": "The lowest form found of the neutral, a singlet, from starts that the learned potential OrbMol-v2 proposed. It was relaxed in ωB97X-D3(BJ), in PySCF.", "cross_section": "The binary-encounter-Bethe (BEB) model of Kim and Rudd (Phys. Rev. A 50, 3954), a formula with no fitted constant, on the binding and kinetic energies of Hartree–Fock orbitals from PySCF 2.15.1. Those are in def2-TZVP. The level with the largest share (84%) of the orbital that ωB97X-D3(BJ)'s ion lacks is moved to ωB97M-V's vertical ionisation energy, as is any that lies above that, and the others keep Hartree–Fock's energies, which are often too deep. The rates depend strongly on those levels, so they're rougher than the peak. It's the total over all the ions that a collision gives, but leaves out excitation followed by autoionisation. Orbitals of like energies are listed together. Atoms beyond Ne have that basis uncontracted, and SBKJC core potentials, after Huo and Kim (Chem. Phys. Lett. 319, 576). Ionisation from those cores is left out.", "on_G₀W₀'s_levels": "The same sum, on ωB97X-D3(BJ)'s orbitals in that basis, with their binding energies from PySCF's G₀W₀ (density-fitted, by analytic continuation), and with no level moved. Each estimates a band of the photoelectron spectrum, without spin–orbit coupling, though beyond about 20 eV a real band often breaks up into satellites. Levels that DFT puts deeper than 40 eV only keep DFT's energies, and are marked so. A level's make-up is Löwdin's, in the free atoms' orbitals.", "dipole_and_polarisability": "ωB97M-V without its VV10 term, in PySCF, with all electrons in x2c-TZVPPall and diffuse functions. The polarisability is the electronic part alone, from the dipole in small static fields."}, "checks_against_measurements": ["On 1 measured peak cross section of a transition metal's compound, BEB on Hartree–Fock's levels is off by 0.30 Å² (2.0%), but that is too few to judge. BEB on G₀W₀'s levels is off by 9.7%.", "The rates, and the cross sections away from the peak, aren't checked.", "On 23 measured first photoelectron bands of transition metals' compounds (mostly closed shells), G₀W₀ is off by a mean of 0.25 eV (2.6%) and at most 0.7 eV, which passes the limit of 5% that was set beforehand. Their deeper levels aren't checked.", "On 16 measured polarisabilities (of hydrides, halides, three metallocenes and OsO4), ωB97M-V is off by a mean of 0.31 Å³ (3.6%), which passes the limit of 6% that was set beforehand, as do its trends. It had no case like this one, so this counts as unchecked."], "doubts": ["Some of these results are doubtful; see the notes after them."], "vertical_ionisation_energy_eV": {"ωB97M-V": 11.05, "PBE0-D3(BJ)": 10.59, "r²SCAN-D4": 10.24, "B2GP-PLYP-D3(BJ)": 11.09}, "Hartree–Fock_orbitals_[binding_eV,kinetic_eV,electrons]": [[12.3, 24.1, 2], [12.4, 32.6, 4, "moved to the ionisation energy"], [13.4, 22.7, 2], [13.4, 30.9, 4], [13.6, 25.3, 2], [13.7, 30.8, 2], [14.3, 32.0, 4], [14.7, 25.9, 2], [14.7, 35.1, 2], [15.0, 36.2, 2], [15.4, 27.8, 2], [15.7, 40.2, 2], [17.3, 40.7, 2], [17.8, 39.6, 2], [18.9, 38.0, 2], [22.6, 43.4, 2], [26.1, 35.3, 2], [29.0, 41.9, 2], [29.4, 16.1, 6], [37.1, 72.4, 2], [54.6, 66.3, 6], [85.0, 37.7, 2], [306.6, 435.9, 6], [560.6, 794.4, 2]], "BEB_cross_section_Å²": {"12 eV": 0.194, "15 eV": 1.72, "20 eV": 6.46, "30 eV": 13.3, "50 eV": 19.2, "70 eV": 20.6, "100 eV": 20.2, "200 eV": 16.2, "500 eV": 9.59, "1000 eV": 5.83}, "its_peak": {"eV": 78, "Å²": 20.7}, "BEB_rate_coefficient_for_Maxwellian_electrons_m³_per_s": {"kT = 2 eV": {"value": 2.5e-16, "with_the_methods'_highest_and_lowest_ionisation_energies": [2.5e-16, 3.3e-16]}, "kT = 3 eV": {"value": 2.7e-15, "with_the_methods'_highest_and_lowest_ionisation_energies": [2.7e-15, 3.2e-15]}, "kT = 5 eV": {"value": 2.2e-14, "with_the_methods'_highest_and_lowest_ionisation_energies": [2.2e-14, 2.4e-14]}, "kT = 10 eV": {"value": 1.3e-13, "with_the_methods'_highest_and_lowest_ionisation_energies": [1.3e-13, 1.4e-13]}}, "on_G₀W₀'s_levels": {"G₀W₀_levels_[binding_eV,kinetic_eV,electrons,make-up]": [[11.3, 26.1, 2, "95% Cl 3p"], [11.3, 35.4, 4, "68% Cl 3p"], [12.2, 31.2, 4, "62% Cl 3p"], [12.3, 24.2, 2, "87% Cl 3p"], [12.6, 27.6, 2, "67% Cl 3p"], [12.6, 32.1, 2, "53% Cl 3p, 20% C 2p"], [12.9, 35.2, 4, "72% Cl 3p"], [13.3, 26.7, 2, "85% Cl 3p"], [13.6, 36.8, 2, "42% C 2p, 29% H 1s"], [13.9, 38.8, 2, "36% C 2p, 28% H 1s"], [14.4, 41.2, 2, "41% C 2p, 25% O 2p"], [14.5, 28.4, 2, "58% C 2p, 34% H 1s"], [15.7, 39.0, 2, "48% C 2p, 30% O 2p"], [16.3, 38.3, 2, "55% C 2p"], [17.2, 39.0, 2, "45% C 2p, 28% O 2p"], [20.2, 45.1, 2, "25% C 2s, 25% H 1s"], [23.2, 36.2, 2, "48% C 2s, 31% H 1s"], [24.4, 16.4, 6, "90% Cl 3s"], [25.2, 43.8, 2, "50% C 2s, 20% H 1s"], [31.2, 71.9, 2, "63% O 2s"], [46.6, 65.1, 6, "97% Ti 3p", "DFT's"], [71.9, 37.0, 2, "97% Ti 3s", "DFT's"], [280.7, 435.5, 6, "99% C 1s", "DFT's"], [524.3, 793.8, 2, "100% O 1s", "DFT's"]], "BEB_cross_section_Å²": {"12 eV": 0.196, "15 eV": 2.77, "20 eV": 8.26, "30 eV": 15.9, "50 eV": 22.1, "70 eV": 23.5, "100 eV": 22.9, "200 eV": 18.2, "500 eV": 10.7, "1000 eV": 6.45}, "its_peak": {"eV": 74, "Å²": 23.5}, "BEB_rate_coefficient_for_Maxwellian_electrons_m³_per_s": {"kT = 2 eV": 3.6e-16, "kT = 3 eV": 3.7e-15, "kT = 5 eV": 2.8e-14, "kT = 10 eV": 1.6e-13}, "agreement": "Its first level, at 11.30 eV, is 2% above ωB97M-V's vertical ionisation energy. Its peak is 14% above that on Hartree–Fock's levels, and its rate at kT = 3 eV is 36% above theirs."}, "in_ωB97M-V": {"dipole_moment_D": 4.08, "mean_polarisability_Å³": 18.2}, "atoms_in_ωB97X-D3(BJ)_Å": "Ti 0.000 0.000 0.000; Cl -0.586 -0.103 2.104; Cl 1.791 -1.200 -0.377; Cl -1.670 -0.658 -1.249; C -1.119 3.253 -1.424; C 0.064 3.048 -0.490; C -0.145 3.623 0.901; O 0.315 1.642 -0.371; H -2.031 2.811 -0.991; H -1.291 4.329 -1.581; H -0.933 2.782 -2.400; H 0.978 3.471 -0.941; H -0.282 4.714 0.840; H 0.722 3.414 1.544; H -1.040 3.183 1.368", "notes_on_the_results": {"doubts": ["In B2GP-PLYP-D3(BJ), TiCl3(OiPr)⁺ at the neutral's structure slid away from the electronic state that it started in."]}, "run_times": ["ωB97X-D3(BJ) relaxations of a neutral species, with its vibrations, and its single points in four functionals and with spin–orbit coupling, and its ions at that structure, its Hartree–Fock orbitals and its dipole in small fields, in PySCF (15 atoms): 1,662 s on 8 vCPUs (AMD EPYC).", "ωB97X-D3(BJ) single points of a neutral and its cation, with the neutral's Hartree–Fock orbitals and G0W0 levels, in PySCF (15 atoms): 409 s on 8 vCPUs (Intel Xeon)."]}